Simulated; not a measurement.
{"formula": "V5Cr4Mn", "space_group": "P4/mmm", "property": "magnetic ordering temperature, exchange couplings and magnons", "method": {"name": "r²SCAN linear response, with a classical Monte Carlo", "program": "The DFT code and UppASD 6.0.2"}, "notes": ["The spins are turned slightly, with all the electrons free to relax, and the energy is mapped on E = −Σ J e·e over pairs of unit vectors, so a positive J favours parallel spins.", "The Curie–Weiss temperature is much rougher than an ordering temperature, and can have the wrong sign where couplings compete.", "A coupling's neighbours are the number of such pairs that an atom of its first site has, on average.", "An element's sites are numbered as they come in the structure.", "The remaining notes are on the crystal's structure and ground state.", "r²SCAN can give a metal moments that are too large, or that the real one lacks, and can choose the wrong order."], "structure": {"cell": {"a": 2.944, "c": 14.702}, "sites": [["V", "1a", 0, 0, 0], ["V", "2g", 0, 0, 0.1997], ["V", "2g", 0, 0, 0.3996], ["Cr", "2h", 0.5, 0.5, 0.1002], ["Cr", "2h", 0.5, 0.5, 0.301], ["Mn", "1d", 0.5, 0.5, 0.5]], "relaxed_in": "r²SCAN", "starting_structure": "a calculated one from the Alexandria database"}, "values": {"curie_temperature_K": 1140, "mean_field_temperature_K": 2470, "curie_weiss_temperature_K": -3720, "model_keeps_the_order": true, "magnon_bandwidth_meV": 804, "spin_wave_stiffness_meV_Å2": 1390, "exchange_stiffness_pJ_per_m": 12, "mean_spins_with_what_they_induce_μB": {"V1": 1.12, "V2": 1.17, "V3": 1.59, "Cr1": 1.81, "Cr2": 1.87, "Mn": 2.09}, "chief_couplings": [{"pair": "V3–Cr2", "distance_Å": 2.54, "neighbours": 4, "spins": "opposed", "J_meV": -112.0}, {"pair": "V2–Cr1", "distance_Å": 2.54, "neighbours": 4, "spins": "opposed", "J_meV": -69.1}, {"pair": "V1–Cr1", "distance_Å": 2.55, "neighbours": 8, "spins": "opposed", "J_meV": -64.7}, {"pair": "V3–Mn", "distance_Å": 2.55, "neighbours": 4, "spins": "opposed", "J_meV": -124.2}, {"pair": "V2–Cr2", "distance_Å": 2.56, "neighbours": 4, "spins": "opposed", "J_meV": -72.5}, {"pair": "Cr2–Mn", "distance_Å": 2.93, "neighbours": 1, "spins": "parallel", "J_meV": -17.0}, {"pair": "V3–V3", "distance_Å": 2.95, "neighbours": 4, "spins": "parallel", "J_meV": -44.4}, {"pair": "V3–V3", "distance_Å": 2.95, "neighbours": 1, "spins": "parallel", "J_meV": -32.8}, {"pair": "V2–V3", "distance_Å": 2.94, "neighbours": 1, "spins": "parallel", "J_meV": -39.1}]}, "ground_state": {"method": "r²SCAN", "program": "dft", "energy_above_hull_meV_per_atom": null, "magnetic_order": "ferrimagnetic"}, "notes_on_the_results": {"notes": ["In this calculation it is a metal.", "All of one atom's couplings add up to: V1 +306, V2 +342, V3 +656, Cr1 +495, Cr2 +623, Mn +733 meV. In such a sum each counts as positive where it favours this order. The model fades them out between 12 and 24 Å, and each sum is of the faded ones, though the chief couplings are given whole. Couplings that aren't listed change these sums markedly. In the model, parallel spins lie 744 meV per spin above this order, with the structure held.", "In the model this order is stable against every small turn, so no spiral, canting or other order lies lower.", "Pairs with the small moments of V1 and V2 carry 42% of the couplings. Such moments change their size as they turn, which the model leaves out, so the temperatures are rough. Couplings that oppose this order cancel 37% of those that favour it. The Monte Carlo's figure is sensitive to errors in that share. In a ferrimagnet the Curie–Weiss temperature describes only the susceptibility far above the transition, and says little about the transition itself.", "The magnons are from linear spin-wave theory without anisotropy. Their stiffness is the geometric mean of three principal values that run from 990 to 1700 meV Å². The higher magnons would be broadened by the electrons' spin flips.", "The response is on a k-mesh of 784 points, with a smearing of 0.1 eV.", "A metal's distant couplings converge slowly. In our test on 142 metals of up to 16 atoms, by the force theorem, a k-mesh 1.5 times as fine, with the couplings faded out by 36 Å, changed the mean-field temperature by a median 1%. It changed those stiffnesses and magnon speeds that we would give as values by a median 3%, and one in ten by over 14%, and it reversed the order's stability against small turns in 9 of the metals.", "The remaining notes are on the crystal's structure and ground state.", "The energy above the hull isn't given, since it didn't pass our checks."]}, "run_times": {"this_property": ["r²SCAN single point (10 atoms, 128 k-points, spin-polarised, light settings): 14 s on 4 vCPUs (AMD EPYC).", "r²SCAN single point with exchange couplings (10 atoms, 784 k-points, spin-polarised): 9.6 min on 8 vCPUs (Intel Xeon).", "UppASD, classical Heisenberg Monte Carlo temperature scan with the model's ground state and spin waves (10 spins and 22,860 couplings per cell, supercells of some thousands of spins): 35 min on 4 vCPUs (AMD EPYC).", "Together these used 3.6 vCPU-hours."]}}